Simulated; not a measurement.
{"formula": "Ba2FeWO6", "space_group": "Immm", "property": "pair of antisites", "of": {"defect": "Fe and W on each other's sites", "charge": 0}, "method": {"name": "r²SCAN+U (U = 2.5 eV on Fe and 3 eV on W) supercell, relaxed in a fixed cell", "program": "dft", "known_error": "It wasn't checked against measurement; in our tests larger cells changed it by up to 0.52 eV, and may change it by more where the two atoms aren't neighbours or leave their sites."}, "notes": ["Two nearby atoms of unlike elements, from among Ba, Fe and W, were exchanged in an antiferromagnetic supercell of 60 atoms that repeats every 10.0 Å, and all atoms were relaxed in the fixed cell.", "Only the neutral defect was calculated, though in a crystal with a gap a charged one may cost less.", "The values leave out spin–orbit coupling.", "The remaining notes are on the crystal's structure and ground state.", "In our tests on oxides, the gap in r²SCAN with a U missed measured ones by 0.5 eV on average, and was about as often too wide as too narrow.", "r²SCAN+U can choose the wrong magnetic order, or give one to a crystal that really has none.", "With a U, an order of the d orbitals can distort a crystal far more than it really does."], "caution": "Some of these results are doubtful; see the notes after them.", "structure": {"cell": {"a": 5.702, "b": 5.781, "c": 8.25}, "sites": [["Ba", "4i", 0, 0, 0.248], ["Fe", "2b", 0, 0.5, 0.5], ["W", "2d", 0.5, 0, 0.5], ["O", "4j", 0.5, 0, 0.2664], ["O", "8n", 0.2391, 0.2638, 0]], "relaxed_in": "r²SCAN+U (U = 2.5 eV on Fe and 3 eV on W)", "starting_structure": "a measured one from the Crystallography Open Database"}, "values": {"energy_to_exchange_two_nearby_atoms_eV": 1.84}, "ground_state": {"method": "r²SCAN+U", "program": "dft", "energy_above_hull_meV_per_atom": 0, "magnetic_order": "antiferromagnetic"}, "notes_on_the_results": {"notes": ["Those differ slightly, which adds to the error of any difference between the runs, and can by itself fail a check.", "The cheapest pair is Fe–W (4.06 Å), whose exchange takes 1.84 eV.", "The mean distance to the atoms that were nearest to each site goes from 2.15 to 1.99 Å with W on Fe's site (6 O, which end at 1.85 to 2.07 Å) and from 1.93 to 2.08 Å with Fe on W's site (6 O, which end at 1.95 to 2.37 Å).", "The exchanged atoms' moments: W −0.4 μB, against +0.0 on its own site; Fe +3.9 μB, against +3.5 on its own site. Each is counted in a sphere whose size follows the atom's shortest bond, so part of a change can come from that. The crystal's gap in r²SCAN+U is 1.59 eV, and the swap leaves no level deep in it, and no free electrons or holes.", "With a U, electrons can settle in several states. Those beside the swap weren't fully searched, and no start moved an electron between atoms, so a lower state may have been missed.", "The swap is set against the supercell relaxed without it, which lies 0.06 eV under the undistorted crystal. A learned potential (PET-OMat) gave DFT its first guesses, and found no other low minimum by pushing the atoms around this pair, leaving aside any in which it goes back. Also relaxed: Fe–W (4.12 Å), 0.12 eV higher. Further pairs were relaxed only with that potential, which puts Ba–Fe (3.51 Å), Ba–Fe (3.56 Å), Ba–W (3.54 Å) and Ba–W (3.53 Å) higher, though it can misrank them.", "The remaining notes are on the crystal's structure and ground state.", "The crystal's structure is within 0.1 Å of space group Fm-3m.", "The crystal's relaxation began in space group Fm-3m with 10 atoms in the primitive cell, and didn't keep that symmetry.", "The lowest calculated mixture of competing phases rests on the fitted energy of Fe, with which that metal's compounds are usually off by 0.1 eV for each of its atoms, and seldom by over 0.3. Alloys and other metal-rich compounds of Fe are left out in r²SCAN+U, and one of them might lower the mixture."]}, "run_times": {"this_property": ["The learned potential PET-OMat, relaxations of a supercell with an antisite pair (60 atoms, 6 defect positions): 50 s on 16 vCPUs (Intel Xeon).", "r²SCAN+U relaxation in a fixed cell, 3 runs (60 atoms, 8 k-points, spin-polarised): from 55 s (7 steps) to 4.8 min (10 steps) on 16 vCPUs (AMD EPYC), summing to 8.2 min.", "r²SCAN+U single point, 7 runs (spin-polarised): from 12 s (20 atoms, 81 k-points) to 2.2 min (60 atoms, 3×3×3 k-mesh) on 16 vCPUs (AMD EPYC), summing to 6.8 min.", "r²SCAN+U single point (20 atoms, 24 k-points, spin-polarised): 20 s on 4 vCPUs (AMD EPYC).", "r²SCAN+U single point, 3 runs (60 atoms, 8 k-points, spin-polarised): 12 to 15 min each on 16 vCPUs (AMD EPYC), summing to 43 min.", "Together these used 16 vCPU-hours.", "Its runs, timed or not, include those on the perfect crystal."]}}